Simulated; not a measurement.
{"property": "core-level binding energies and their shifts (XPS)", "surface": "bare monoclinic ZrO₂(-111)", "species": "What this step leaves on the surface.", "step": "Further dissociation, on bare monoclinic ZrO₂(-111): first Hf(NMe₂)₄ dissociates at its bond to NMe₂; and in this step the fragment gives NMe₂ to the face", "equation": "Hf(NMe₂)₃* → Hf(NMe₂)₂* + NMe₂*", "notation": "A star marks what is bound to the surface. NMe₂ is dimethylamido.", "molecules": ["Hf(NMe₂)₄, tetrakis(dimethylamido)hafnium (TDMAH)"], "structure_from": "r²SCAN+rVV10 in our DFT code relaxed it, after a search with a learned potential. In that functional the step's energy is +1.26 eV, where a negative one is downhill. That doesn't show that the step occurs, and the product may have lower forms.", "series": ["Core levels after a step on several surfaces: first Hf(NMe₂)₄ dissociates at its bond to NMe₂; and in this step the fragment gives NMe₂ to the face, changing the surface", "Core levels after a step on bare monoclinic ZrO₂(-111): first M(NMe₂)₄ dissociates at its bond to NMe₂; and in this step the fragment gives NMe₂ to the face, changing the central atom M", "Core levels after a step on bare monoclinic ZrO₂(-111): first HfL₄ dissociates at its bond to L; and in this step the fragment gives L to the face, changing the ligand L", "Core levels after a step on bare monoclinic ZrO₂(-111): Hf(NMe₂)₄ loses one NMe₂ after another, the first as it arrives from the gas, changing the number of ligands already lost"], "slab": "The slab was cut from the bulk crystal, with 3 trilayers, of which the lowest is held. Its back is bare and relaxed. Here its cell has 72 O, 36 Zr, Hf, 8 C, 4 N and 24 H in all, on 1.33 nm², which makes 0.75 of the added species per nm².", "definition": "A binding energy is the energy that takes one electron out of that atom's core shell, with the other electrons relaxed and the nuclei held, as in the main line of an X-ray photoelectron spectrum (XPS). It counts from the clean face's vacuum level, with the substrate's own lines held where they are on the clean face, as spectra are aligned in practice. A measured spectrum counts from the sample's Fermi level, and so lies several eV lower, so it's the distances between the lines here, the substrate's included, that compare with one. A shift is this line less the other, so that a positive one is a higher binding energy. Its initial-state part is the change in the depth of the shell's Kohn–Sham level without a hole, and its final-state part is the rest, which is negative where the hole is better screened. Satellites, multiplets and vibrations are left out.", "method": "Plane-wave PAW DFT in VASP 6.6.1, in r²SCAN, HSE06 and PBEsol, all on that one structure, with a cutoff of 450 eV, real-space projectors, Gaussian smearing of 0.05 eV, the Γ point, and the Coulomb kernel cut off across the vacuum. The PAW files are O, Zr_sv, Hf_sv_GW, C, N_GW and H. Each energy is the difference of two self-consistent total energies, with and without the hole (ΔSCF). The hole is spherical and has no spin, and the rest of the core is frozen. The runs have no spin. The electron leaves the slab. Our own classical correction turns the thin slab, with a hole in every cell, into a thick solid with one hole. It treats the hole as a charge in a layered dielectric (after Komsa and Pasquarello, Phys. Rev. Lett. 110, 095505, 2013), whose permittivity is the slab's own answer to a field in r²SCAN. With a hole the bands' fillings are held, with few or no empty bands, so VASP's warnings of too few bands and of their order are expected. The energy is minimised until a step gains under 3 meV, or for at most 16 steps (twice, if those still gain over 30), in PBEsol from the ground state's orbitals, and then in each other functional from the last one's. That aims at the state which grows out of the ground state, though where the hole pulls an empty level down, electrons can drift into it. Charges are Bader's, from critic2, and count the hole's own. They're only a rough guide to a shift, since a hole makes its atom's basin swell, and the border between two atoms of one element moves easily. So a species' gain of Bader electrons overstates what the hole draws from the slab, most of all where its atom is bonded to the surface. A bond here is a distance within about 0.4 Å of the sum of two covalent radii.", "scale": "The calculation gives only differences, so each functional is made to match one measured line of each element, which no shift depends on: Hf 4f7/2 at 14.2 eV from the Fermi level in hafnium (as given by the X-Ray Data Booklet), with HSE06 made to match r²SCAN on HfCl4 gas instead; N 1s at 405.52 eV in NH3 gas (as given by Jana and Herbert, 2023); C 1s at 290.84 eV in CH4 gas (as given by Wang and Chong, 2025); O 1s at 539.9 eV in H2O gas (as given by Ozaki et al., 2016); Zr 3d5/2 at 178.8 eV from the Fermi level in zirconium (as given by the X-Ray Data Booklet), with HSE06 made to match r²SCAN on ZrCl4 gas instead. ", "known_errors": "Our lab check was on OH, water and small molecules on oxides, half of them on TiO₂. r²SCAN missed 14 measured shifts between two lines of one element in one sample by 0.30 eV on average, or 11% of their mean size (HSE06 by 0.31 eV and PBEsol by 0.29 eV), and by 1.1 at most, and had the right sign in 14 of the 14 of 0.2 eV or more. It missed 4 distances between lines of unlike elements by 0.34 eV on average, or 0.16% (HSE06 by 0.26 eV and PBEsol by 0.53 eV), and by 0.5 at most. That met our own marks. It had no case like this one, with such a species on this sort of substrate, so these values' errors may be larger. A transition metal's own line in a compound is less sure: r²SCAN missed 6 measured shifts of Ti, Cr, Fe and Co between gases by 0.45 eV on average, or 18% (HSE06 by 0.30 eV). The scale of Hf and Zr is set in a metallic crystal, and carries over to other materials less well. On such scales r²SCAN's binding energies of gases were off from measurements by -0.1 to +0.1 eV for Sn, -1.2 to -0.3 eV for Ti, -1.1 to -0.3 eV for Cr, +0.3 to +0.4 eV for Fe and +0.2 to +0.9 eV for Co (at most 0.3%), and no other element was tested. A distance between such a line and another element's has that error too, and shifts between like compounds should be surer. On the molecules by which we chose the PAW files, r²SCAN's shifts differed on average from those of all-electron PySCF, whose whole core relaxes, by 0.04 eV for Hf (2%; 3 molecules; 0.25 eV in the final-state part alone), 0.04 eV for N (1%; 8 molecules; 0.02 eV in the final-state part alone), 0.05 eV for C (1%; 10 molecules; 0.03 eV in the final-state part alone), 0.03 eV for O (2%; 8 molecules; 0.05 eV in the final-state part alone) and 0.05 eV for Zr (2%; 4 molecules; 0.05 eV in the final-state part alone). In tests on a few insulators and semiconductors, a line moved by 0.03 eV on average and 0.16 at most with the holes twice as far apart, at the same coverage (21 holes, in PBEsol); by 0.03 eV on average and 0.10 at most with a thicker slab (9 holes, in PBEsol); by 0.01 eV on average and 0.08 at most with a finer k-mesh (15 holes, in PBEsol); by 0.03 eV on average and 0.13 at most with a cutoff of 600 eV and exact projectors (9 holes, in r²SCAN). Between our thin slabs of one compound, the distance of the substrate's own lines from each other varies by up to about 0.4 eV (0.7 in SrTiO₃). No shift of a surface species from a free molecule was checked against measurements, and such a one also has the error of the face's vacuum level. The lines are for this coverage, and include the field of the species in the other cells. In three PBEsol tests outside metals, a quarter of the coverage moved a line by 0.14 to 0.37 eV, or 14 to 27% of the species' change to the vacuum level. A line also depends on its structure: bonds 0.02 Å shorter moved one molecule's Hf 4f by 0.22 eV.", "substrate": {"about": "Its own lines are of a hole on one atom near the clean slab's middle, which is only 4 Å under its outermost atoms, moved by their initial-state shifts to the mean of that element's atoms there.", "binding_energy_eV": {"Zr 3d5/2": {"r²SCAN": 186.73, "HSE06": 186.76, "PBEsol": 186.43}, "O 1s": {"r²SCAN": 535.15, "HSE06": 535.18, "PBEsol": 535.34}}, "standard_deviation_of_those_atoms'_levels_in_r²SCAN_eV": {"Zr": 0.09, "O": 0.29}, "electronic_permittivity_in_the_slab's_middle_in_r²SCAN": 4.8, "change_of_the_vacuum_level_from_the_clean_face's_in_r²SCAN_eV": -0.98}, "lines": [{"line": "Hf 4f7/2", "atom": "Hf1", "which_is": "Hf in C4H12HfN2, bonded to 2 N, and to 3 O of the surface", "atoms_like_it_with_itself": 1, "bond_lengths_ang": {"N": [2.11, 2.2], "surface O": [1.99, 2.0, 2.17]}, "height_over_the_clean_face's_outermost_heavy_atom_ang": 0.9, "binding_energy_eV": {"r²SCAN": 21.75, "HSE06": 21.81, "PBEsol": 21.39}, "shifts": [{"from": "free Hf(NMe2)4's Hf bonded to 4 N", "eV": {"r²SCAN": 1.55, "HSE06": 1.62, "PBEsol": 1.47}, "initial-state_part_in_r²SCAN_eV": 2.58, "final-state_part_in_r²SCAN_eV": -1.03}], "in_r²SCAN": {"bader_charge_without_and_with_the_hole_e": [2.44, 2.48], "species'_gain_of_bader_electrons_with_the_hole": 0.49, "correction_for_the_hole's_images_already_included_eV": 2.43}}, {"line": "N 1s", "atom": "N2", "which_is": "N in C2H6N, bonded to 2 C, and to Zr of the surface", "atoms_like_it_with_itself": 1, "bond_lengths_ang": {"C": [1.44, 1.45], "surface Zr": [2.09]}, "height_over_the_clean_face's_outermost_heavy_atom_ang": 1.3, "binding_energy_eV": {"r²SCAN": 402.06, "HSE06": 402.07, "PBEsol": 402.29}, "shifts": [{"from": "free Hf(NMe2)4's N bonded to 2 C and Hf", "eV": {"r²SCAN": -0.89, "HSE06": -0.93, "PBEsol": -0.84}, "initial-state_part_in_r²SCAN_eV": 0.34, "final-state_part_in_r²SCAN_eV": -1.23}], "in_r²SCAN": {"bader_charge_without_and_with_the_hole_e": [-1.29, -1.2], "species'_gain_of_bader_electrons_with_the_hole": 0.3, "correction_for_the_hole's_images_already_included_eV": 2.5}}, {"line": "N 1s", "atom": "N3", "which_is": "N in C2H6N, bonded to 2 C, and to Zr of the surface", "atoms_like_it_with_itself": 1, "bond_lengths_ang": {"C": [1.43, 1.45], "surface Zr": [2.13]}, "height_over_the_clean_face's_outermost_heavy_atom_ang": 1.0, "binding_energy_eV": {"r²SCAN": 402.64, "HSE06": 402.68, "PBEsol": 402.83}, "shifts": [{"from": "free Hf(NMe2)4's N bonded to 2 C and Hf", "eV": {"r²SCAN": -0.32, "HSE06": -0.32, "PBEsol": -0.3}, "initial-state_part_in_r²SCAN_eV": 0.92, "final-state_part_in_r²SCAN_eV": -1.24}], "in_r²SCAN": {"bader_charge_without_and_with_the_hole_e": [-1.28, -1.21], "species'_gain_of_bader_electrons_with_the_hole": 0.28, "correction_for_the_hole's_images_already_included_eV": 2.47}}, {"line": "C 1s", "atom": "C4", "which_is": "C in C2H6N, bonded to 3 H and N", "atoms_like_it_with_itself": 3, "bond_lengths_ang": {"H": [1.09, 1.1, 1.1], "N": [1.44]}, "height_over_the_clean_face's_outermost_heavy_atom_ang": 2.1, "binding_energy_eV": {"r²SCAN": 290.2, "HSE06": 290.2, "PBEsol": 290.21}, "shifts": [{"from": "free Hf(NMe2)4's C bonded to 3 H and N (the mean of 8 such atoms, at 290.92 eV in r²SCAN, which lie from 290.85 to 290.98)", "eV": {"r²SCAN": -0.72, "HSE06": -0.73, "PBEsol": -0.68}, "initial-state_part_in_r²SCAN_eV": 0.48, "final-state_part_in_r²SCAN_eV": -1.2}], "in_r²SCAN": {"bader_charge_without_and_with_the_hole_e": [0.41, -0.72], "species'_gain_of_bader_electrons_with_the_hole": 0.22, "range_of_the_like_atoms'_initial-state_shifts_from_this_one_eV": [-0.32, 0.42], "correction_for_the_hole's_images_already_included_eV": 2.59}}, {"line": "C 1s", "atom": "C5", "which_is": "C in C2H6N, bonded to 3 H and N", "atoms_like_it_with_itself": 1, "bond_lengths_ang": {"H": [1.1, 1.1, 1.12], "N": [1.43]}, "height_over_the_clean_face's_outermost_heavy_atom_ang": 1.8, "binding_energy_eV": {"r²SCAN": 291.09, "HSE06": 291.14, "PBEsol": 291.03}, "shifts": [{"from": "free Hf(NMe2)4's C bonded to 3 H and N (the mean of 8 such atoms, at 290.92 eV in r²SCAN, which lie from 290.85 to 290.98)", "eV": {"r²SCAN": 0.18, "HSE06": 0.2, "PBEsol": 0.14}, "initial-state_part_in_r²SCAN_eV": 1.54, "final-state_part_in_r²SCAN_eV": -1.36}], "in_r²SCAN": {"bader_charge_without_and_with_the_hole_e": [0.44, -0.76], "species'_gain_of_bader_electrons_with_the_hole": 0.25, "correction_for_the_hole's_images_already_included_eV": 2.55}}, {"line": "N 1s", "atom": "N6", "which_is": "N in C4H12HfN2, bonded to 2 C and Hf, and to Zr of the surface", "atoms_like_it_with_itself": 2, "bond_lengths_ang": {"C": [1.45, 1.47], "Hf": [2.11], "surface Zr": [2.73]}, "height_over_the_clean_face's_outermost_heavy_atom_ang": 1.5, "binding_energy_eV": {"r²SCAN": 403.35, "HSE06": 403.45, "PBEsol": 403.53}, "shifts": [{"from": "free Hf(NMe2)4's N bonded to 2 C and Hf", "eV": {"r²SCAN": 0.39, "HSE06": 0.45, "PBEsol": 0.4}, "initial-state_part_in_r²SCAN_eV": 1.67, "final-state_part_in_r²SCAN_eV": -1.28}], "in_r²SCAN": {"bader_charge_without_and_with_the_hole_e": [-1.33, -1.22], "species'_gain_of_bader_electrons_with_the_hole": 0.26, "range_of_the_like_atoms'_initial-state_shifts_from_this_one_eV": [0.0, 0.2], "correction_for_the_hole's_images_already_included_eV": 2.51}}, {"line": "C 1s", "atom": "C7", "which_is": "C in C4H12HfN2, bonded to 3 H and N", "atoms_like_it_with_itself": 4, "bond_lengths_ang": {"H": [1.09, 1.1, 1.1], "N": [1.47]}, "height_over_the_clean_face's_outermost_heavy_atom_ang": 2.0, "binding_energy_eV": {"r²SCAN": 290.87, "HSE06": 290.92, "PBEsol": 290.84}, "shifts": [{"from": "free Hf(NMe2)4's C bonded to 3 H and N (the mean of 8 such atoms, at 290.92 eV in r²SCAN, which lie from 290.85 to 290.98)", "eV": {"r²SCAN": -0.05, "HSE06": -0.02, "PBEsol": -0.05}, "initial-state_part_in_r²SCAN_eV": 1.18, "final-state_part_in_r²SCAN_eV": -1.23}], "in_r²SCAN": {"bader_charge_without_and_with_the_hole_e": [0.25, -0.81], "species'_gain_of_bader_electrons_with_the_hole": 0.2, "range_of_the_like_atoms'_initial-state_shifts_from_this_one_eV": [-0.34, 0.14], "correction_for_the_hole's_images_already_included_eV": 2.59}}, {"line": "O 1s", "atom": "O8", "which_is": "surface O bonded to 3 Zr, and to Hf of the species", "atoms_like_it_with_itself": 1, "bond_lengths_ang": {"Zr": [2.18, 2.24, 2.33], "species Hf": [2.17]}, "height_over_the_clean_face's_outermost_heavy_atom_ang": -0.8, "binding_energy_eV": {"r²SCAN": 535.56, "HSE06": 535.61, "PBEsol": 535.71}, "shifts": [{"from": "the substrate's own line", "eV": {"r²SCAN": 0.41, "HSE06": 0.43, "PBEsol": 0.37}, "initial-state_part_in_r²SCAN_eV": 0.32, "final-state_part_in_r²SCAN_eV": 0.09}], "in_r²SCAN": {"bader_charge_without_and_with_the_hole_e": [-1.35, -0.84], "correction_for_the_hole's_images_already_included_eV": 2.35}}, {"line": "O 1s", "atom": "O9", "which_is": "surface O bonded to 3 Zr, and to Hf of the species", "atoms_like_it_with_itself": 1, "bond_lengths_ang": {"Zr": [2.33, 2.33, 2.47], "species Hf": [1.99]}, "height_over_the_clean_face's_outermost_heavy_atom_ang": -0.5, "binding_energy_eV": {"r²SCAN": 536.0, "HSE06": 536.07, "PBEsol": 536.15}, "shifts": [{"from": "the substrate's own line", "eV": {"r²SCAN": 0.85, "HSE06": 0.89, "PBEsol": 0.81}, "initial-state_part_in_r²SCAN_eV": 0.79, "final-state_part_in_r²SCAN_eV": 0.06}], "in_r²SCAN": {"bader_charge_without_and_with_the_hole_e": [-1.31, -0.81], "correction_for_the_hole's_images_already_included_eV": 2.37}}, {"line": "Zr 3d5/2", "atom": "Zr10", "which_is": "surface Zr bonded to 6 O, and to N of the species", "atoms_like_it_with_itself": 4, "bond_lengths_ang": {"O": [2.08, 2.08, 2.15, 2.2, 2.33, 2.51], "species N": [2.13]}, "height_over_the_clean_face's_outermost_heavy_atom_ang": -1.1, "binding_energy_eV": {"r²SCAN": 186.59, "HSE06": 186.64, "PBEsol": 186.27}, "shifts": [{"from": "the substrate's own line", "eV": {"r²SCAN": -0.14, "HSE06": -0.12, "PBEsol": -0.15}, "initial-state_part_in_r²SCAN_eV": -0.06, "final-state_part_in_r²SCAN_eV": -0.08}], "in_r²SCAN": {"bader_charge_without_and_with_the_hole_e": [2.61, 2.62], "range_of_the_like_atoms'_initial-state_shifts_from_this_one_eV": [-0.19, 0.14], "correction_for_the_hole's_images_already_included_eV": 2.35}}, {"line": "O 1s", "atom": "O11", "which_is": "surface O bonded to 2 Zr, and to Hf of the species", "atoms_like_it_with_itself": 1, "bond_lengths_ang": {"Zr": [2.1, 2.26], "species Hf": [2.0]}, "height_over_the_clean_face's_outermost_heavy_atom_ang": 0.1, "binding_energy_eV": {"r²SCAN": 535.17, "HSE06": 535.22, "PBEsol": 535.35}, "shifts": [{"from": "the substrate's own line", "eV": {"r²SCAN": 0.02, "HSE06": 0.04, "PBEsol": 0.02}, "initial-state_part_in_r²SCAN_eV": -0.09, "final-state_part_in_r²SCAN_eV": 0.11}], "in_r²SCAN": {"bader_charge_without_and_with_the_hole_e": [-1.27, -0.79], "correction_for_the_hole's_images_already_included_eV": 2.38}}], "agreement_of_the_functionals": {"shifts_whose_sign_they_agree_on": 9, "shifts_whose_sign_they_disagree_on": 0, "other_shifts_within_0.1_eV_of_zero_in_one_or_more": 2, "their_mean_span": "0.06 eV, or 12% of the shifts' mean size"}, "clean_face's_top_atoms'_binding_energies_in_r²SCAN_eV": ["O bonded to 2 Zr, 0.0 Å deep: 534.21", "Zr bonded to 6 O, 1.4 Å deep: 186.75", "O bonded to 3 Zr, 0.4 Å deep: 534.88", "Zr bonded to 7 O, 1.4 Å deep: 186.50", "O bonded to 4 Zr, 2.1 Å deep: 535.05", "O bonded to 3 Zr, 0.9 Å deep: 534.73", "O bonded to 3 Zr, 2.5 Å deep: 534.99"], "structure": {"about": "In Å, with z along the outward normal. The atoms with lines are numbered, and the rest of the species and the slab's nearest atoms follow.", "cell_ang": [[11.97, 0.0, 0.0], [-4.981, 11.115, 0.0], [0.0, 0.0, 23.0]], "atoms": ["Hf1 0.00 0.00 0.00", "N2 -6.43 1.92 0.44", "N3 2.38 -2.60 0.13", "C4 -6.38 0.72 1.23", "C5 2.35 -1.45 0.98", "N6 -0.90 -1.78 0.68", "C7 -2.24 -1.41 1.18", "O8 0.90 -1.08 -1.66", "O9 -1.45 0.23 -1.33", "Zr10 2.21 -2.99 -1.95", "O11 1.31 1.29 -0.78", "C -5.99 3.03 1.25", "H -5.95 3.95 0.68", "H -6.66 3.18 2.11", "H -4.98 2.86 1.66", "H -6.93 0.84 2.18", "H -5.34 0.43 1.50", "H -6.82 -0.13 0.71", "C -0.57 -3.11 1.17", "H -1.41 -3.79 1.01", "H 0.31 -3.49 0.66", "H -0.38 -3.09 2.25", "H -2.48 -0.36 0.97", "H -2.30 -1.54 2.27", "H -3.03 -2.02 0.72", "C 2.81 -3.78 0.87", "H 2.45 -0.51 0.41", "H 3.20 -1.41 1.68", "H 1.45 -1.41 1.65", "H 2.63 -4.70 0.30", "H 3.87 -3.74 1.15", "H 2.22 -3.91 1.80", "C 0.03 2.84 1.40", "N -0.82 1.95 0.59", "C -2.21 2.21 0.95", "H 1.08 2.71 1.13", "H -0.23 3.90 1.22", "H -0.10 2.65 2.47", "H -2.91 1.65 0.31", "H -2.43 1.92 1.99", "H -2.46 3.27 0.84", "O 3.22 -1.46 -2.94", "O 0.20 -3.57 -1.99", "Zr -6.62 1.96 -1.65", "Zr 2.34 0.46 -2.40", "O 2.60 -4.95 -2.75", "Zr -1.06 -1.96 -2.03", "O 4.32 -3.46 -1.57", "Zr -0.39 2.42 -1.76", "Zr -3.52 0.72 -2.31", "O 4.13 0.26 -1.36", "O 0.52 -6.05 -0.86", "O -7.25 4.11 -1.36", "O -2.26 -3.44 -1.32", "O 1.78 -3.10 -4.42", "O -1.51 4.19 -1.31", "O 0.58 1.41 -3.29", "O -3.01 -1.31 -2.77", "O 6.85 -2.39 -0.86", "O -2.18 2.28 -2.93", "O 0.97 3.89 -1.73", "Zr 5.31 -1.54 -1.76", "O -5.34 0.16 -1.75", "O 3.29 2.38 -2.71", "O -4.57 2.52 -2.01"]}, "run_times": ["the ground state of a slab in VASP, in PBEsol and then r²SCAN and then HSE06, with its answer to a field (145 atoms): 3,942 s on 16 vCPUs (Intel Xeon).", "a core hole of a slab in VASP, in PBEsol and then r²SCAN and then HSE06, 11 runs (145 atoms): 1,778 to 3,768 s each on 16 vCPUs (AMD EPYC, Intel Xeon)."]}